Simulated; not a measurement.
{"formula": "CsMnF4", "space_group": "P4/n", "property": "electronic permittivity and Born charges", "method": {"name": "HSE06 perturbation theory, with the ions held, on the structure from r²SCAN+U (U = 1.7 eV on Mn), in its magnetic order", "program": "dft", "known_error": "In our tests of HSE06 on 15 magnetic insulators, beside four in which it gave no value or didn't finish, the electronic permittivity was typically 6% from the measured one, and no crystal's mean error was much over 10%, except in two compounds of Eu, whose values were 20 and 51% too high."}, "notes": ["The indices and the reflectance, at normal incidence, hold well below the gap and above the vibrations, and the polarisability is by Clausius and Mossotti's relation. A single permittivity is a mean over directions, and the single index and the reflectance follow from the mean electronic permittivity. The principal indices are listed lowest first, and the birefringence is their spread.", "Tensors have x along a and y in the plane of a and b, and a Born tensor is that of the atom at its site's listed position, with a row for each direction of the field. An element's sites are numbered in the structure's order.", "The structure's stability wasn't tested in HSE06.", "The remaining notes are on the crystal's structure and ground state.", "In our tests on five chlorides and bromides, the gap in r²SCAN with a U was up to 1.5 eV too narrow. We have tested no fluoride, whose gap may be several eV too narrow.", "r²SCAN+U can choose the wrong magnetic order, or give one to a crystal that really has none."], "caution": "The crystal's structure or ground state is in some doubt; see the notes after the results.", "structure": {"origin_choice": 2, "cell": {"a": 7.973, "c": 6.333}, "sites": [["Cs", "2a", 0.25, 0.75, 0], ["Cs", "2c", 0.25, 0.25, 0.0574], ["Mn", "4e", 0, 0, 0.5], ["F", "8g", 0.0033, 0.7324, 0.5517], ["F", "8g", 0.0253, 0.4653, 0.784]], "relaxed_in": "r²SCAN+U (U = 1.7 eV on Mn)", "starting_structure": "a calculated one from the Materials Project"}, "values": {"electronic_permittivity": 2.43, "refractive_index": 1.56, "principal_refractive_indices": [1.556, 1.556, 1.567], "birefringence": 0.01, "reflectance_below_the_gap": 0.048, "electronic_polarisability_Å3_per_formula_unit": 7.77, "electronic_permittivity_tensor": [[2.42, 0, 0], [0, 2.42, 0], [0, 0, 2.45]], "born_charges_e": [{"site": "Cs1", "mean": 1.37, "tensor": [[1.35, -0.02, 0], [0.02, 1.35, 0], [0, 0, 1.4]]}, {"site": "Cs2", "mean": 1.39, "tensor": [[1.32, 0.03, 0], [-0.03, 1.32, 0], [0, 0, 1.51]]}, {"site": "Mn", "mean": 3.25, "tensor": [[3.37, 0.01, -0.18], [0.02, 2.96, -0.05], [-0.09, 0.04, 3.42]]}, {"site": "F1", "mean": -1.18, "tensor": [[-0.71, 0, 0.06], [0, -2.15, -0.15], [0.05, -0.11, -0.68]]}, {"site": "F2", "mean": -1.13, "tensor": [[-0.88, 0.01, -0.12], [0.01, -0.78, 0.19], [-0.12, 0.18, -1.75]]}]}, "ground_state": {"method": "r²SCAN+U", "program": "dft", "energy_above_hull_meV_per_atom": 0, "magnetic_order": "ferromagnetic", "kind_of_order_is_decided_in_this_method": false}, "notes_on_the_results": {"notes": ["The remaining notes are on the crystal's structure and ground state.", "The magnetic order is undecided, since the lowest states are too close to rank with confidence.", "The gap depends on the order: in r²SCAN+U and on the same k-points, another state, with opposed spins and no net moment, has a gap that is 0.09 eV wider."]}, "run_times": {"this_property": ["HSE06 single point (24 atoms, 3×3×3 k-mesh, spin-polarised): 3.8 min on 16 vCPUs (AMD EPYC).", "HSE06 DFPT permittivity and Born charges with their ground state (24 atoms, 3×3×3 k-mesh, further k-points of its own for the field's response, spin-polarised): 4.3 min on 32 vCPUs (AMD EPYC).", "Together these used 3.3 vCPU-hours."]}}